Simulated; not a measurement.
{"formula": "ScTaO4", "space_group": "C2/c", "property": "electric field gradients and quadrupole couplings", "method": {"name": "r²SCAN", "program": "dft", "known_error": "In our tests on 74 crystals, 83 quadrupole couplings of various elements lay typically 10% from the measured ones, and within 25% four times in five, though small ones can be far off."}, "notes": ["The gradients are for atoms at rest. Vzz is the tensor's principal value of largest size. A coupling is the size of eQVzz/h, for the isotope's tabulated quadrupole moment Q (Stone, IAEA, INDC(NDS)-0833, 2021). A site's number counts its element's sites in the structure's order.", "Spin–orbit coupling is left out, which can move the gradients at and beside Ta. In our tests it moved some heavy elements' by next to nothing, and Bi's in Bi₂Se₃ by over half.", "The remaining notes are on the crystal's structure and ground state.", "In a wide-gap oxide of Ti, V, Nb, Ta, Mo or W, the gap in r²SCAN is typically 0 to 15% below the measured edge of absorption, by our tests."], "structure": {"cell": {"a": 6.764, "b": 10.605, "c": 4.931, "beta": 131.73}, "sites": [["Sc", "4e", 0, 0.1337, 0.25], ["Ta", "4e", 0, 0.6047, 0.25], ["O", "8f", 0.1758, 0.2876, 0.67], ["O", "8f", 0.2486, 0.4665, 0.2367]], "relaxed_in": "r²SCAN", "starting_structure": "a calculated one from the Alexandria database"}, "values": {"sites": {"Sc": {"Vzz_1e21_V_per_m2": -2.13, "asymmetry": 0.16, "Vzz_axis": "at 46° to its shortest bond (to O)", "isotope": "45Sc", "quadrupole_coupling_size_MHz": 11.3, "highest_NQR_line_MHz": 2.42}, "Ta": {"Vzz_1e21_V_per_m2": -29.2, "asymmetry": 0.33, "isotope": "181Ta", "quadrupole_coupling_size_MHz": 2241, "highest_NQR_line_MHz": 475}, "O1": {"Vzz_1e21_V_per_m2": -1.39, "asymmetry": 0.74, "isotope": "17O", "quadrupole_coupling_size_MHz": 0.861, "highest_NQR_line_MHz": 0.238}, "O2": {"Vzz_1e21_V_per_m2": -1.94, "asymmetry": 0.39, "isotope": "17O", "quadrupole_coupling_size_MHz": 1.2, "highest_NQR_line_MHz": 0.35}}}, "ground_state": {"method": "r²SCAN", "program": "dft", "energy_above_hull_meV_per_atom": 52, "magnetic_order": "none"}, "notes_on_the_results": {"notes": ["The remaining notes are on the crystal's structure and ground state.", "The crystal lies 52 meV per atom above another structure of this formula, one from the Materials Project in space group P2/c."]}, "run_times": {"this_property": ["r²SCAN single point with electric field gradients (12 atoms, 288 k-points): 20 s on 4 vCPUs (AMD EPYC)."]}}